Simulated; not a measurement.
{"material": "amorphous Sb₃₃Ge₃₀S₃₇", "nominal_atomic_percent": {"Ge": 30.0, "S": 37.0, "Sb": 33.0}, "how_its_cells_were_made": "A learned potential (a NEP) cooled 6 melts of about 100 atoms (starting temperature 1200 K) at 0.7 K/ps, under 0.3 GPa, and another, PET-MAD, annealed them. VASP, in r²SCAN+rVV10 without spin, then relaxed each glass's atoms and volume at 0 K. The melts were cooled under a load, which was chosen to bring six trial glasses near their measured densities. So fast a quench leaves more disorder than a real glass has, and the composition may really crystallise or unmix.", "cell": "Number 3 of 6. One cell's values scatter about the glass's.", "atoms_in_the_cell": {"Ge": 29, "S": 36, "Sb": 32}, "structure": {"method": "A learned potential's quench, last relaxed in r²SCAN+rVV10 by our DFT code.", "cubic_cell_side_angstrom": 13.779, "positions_angstrom": {"Ge": [[13.21, 7.44, 3.18], [2.81, 7.27, 9.29], [6.59, 6.65, 9.25], [6.07, 4.15, 3.4], [0.68, 11.74, 5.44], [9.68, 8.11, 13.25], [5.15, 6.33, 4.05], [1.48, 1.35, 7.57], [6.37, 6.57, 13.62], [0.98, 7.27, 0.13], [4.43, 11.08, 1.02], [11.14, 8.77, 9.94], [3.53, 10.4, 11.45], [9.89, 0.54, 12.05], [11.7, 5.07, 12.2], [1.87, 5.52, 3.56], [11.94, 0.94, 9.04], [12.37, 12.98, 4.7], [6.95, 7.05, 5.53], [11.88, 5.04, 0.97], [7.12, 9.06, 2.62], [2.77, 9.49, 8.21], [13.01, 3.19, 11.19], [6.47, 2.8, 5.46], [6.38, 1.42, 10.7], [8.54, 5.28, 6.24], [3.64, 7.9, 11.53], [4.52, 0.01, 6.05], [2.09, 11.59, 0.32]], "S": [[4.31, 2.25, 5.95], [1.92, 11.22, 3.66], [5.05, 11.57, 12.61], [3.18, 6.66, 13.31], [4.03, 10.95, 9.36], [6.7, 1.49, 13.1], [10.63, 11.6, 5.33], [8.57, 5.93, 13.03], [1.51, 3.71, 10.85], [13.46, 5.47, 4.26], [1.51, 11.24, 11.95], [5.96, 3.67, 10.68], [7.45, 8.78, 0.37], [11.88, 7.4, 1.41], [4.51, 6.17, 8.34], [0.36, 0.13, 9.01], [6.88, 8.96, 8.61], [7.73, 11.17, 2.87], [4.95, 2.64, 2.23], [10.15, 5.82, 7.72], [0.34, 2.43, 6.0], [12.62, 9.22, 4.34], [8.44, 7.88, 3.98], [0.4, 4.94, 0.42], [7.21, 3.84, 7.33], [2.42, 13.17, 6.65], [5.23, 12.76, 4.26], [12.07, 3.26, 9.17], [5.0, 8.32, 2.83], [3.65, 9.45, 6.17], [1.63, 7.6, 2.56], [3.28, 5.92, 5.25], [5.99, 13.24, 7.59], [5.86, 7.52, 11.44], [9.05, 8.6, 10.97], [7.97, 4.62, 2.33]], "Sb": [[11.77, 11.37, 10.37], [0.32, 10.46, 7.85], [10.62, 8.23, 7.35], [9.3, 4.43, 11.13], [8.52, 1.09, 5.27], [2.54, 3.8, 1.6], [3.85, 0.42, 10.23], [1.49, 1.27, 2.62], [9.89, 4.89, 3.84], [12.97, 7.22, 11.2], [7.32, 12.24, 5.53], [9.2, 0.74, 2.55], [11.32, 2.37, 3.37], [11.86, 1.42, 6.16], [8.8, 12.2, 13.3], [7.66, 10.75, 11.03], [11.29, 10.88, 13.23], [0.26, 10.68, 1.87], [8.91, 0.93, 9.61], [3.52, 0.02, 1.0], [5.08, 3.46, 13.04], [12.89, 1.51, 0.99], [12.58, 0.56, 11.89], [11.87, 12.63, 1.99], [9.26, 11.92, 8.97], [9.0, 2.59, 13.45], [13.44, 7.88, 6.88], [2.73, 1.65, 12.55], [3.1, 2.97, 8.94], [6.09, 9.42, 6.41], [0.47, 6.01, 8.93], [10.46, 10.26, 3.25]]}}, "density": {"method": "The volume that VASP's r²SCAN+rVV10 gave after the learned potential's quench.", "known_error": "It was about 4% under the measured density in 32 chalcogenide glasses and films.", "g_per_cm3": 4.54}, "thermal_conductivity": {"method": "Calculated by the harmonic theory of Allen and Feldman, in r²SCAN+rVV10 without spin, by our plane-wave PAW DFT code. That relaxed the cell's atoms again at its volume, to 0.003 eV/Å, and found its force constants by perturbation theory, at 300 eV and Γ. They were interpolated to 4×4×4 wavevectors. The long-ranged forces of the Born charges are left out in this cell, where the filled and empty levels at that k-point, which may be a defect's, lie within 0.5 eV, and the levels there are smeared by 0.05 eV. A mode's diffusivity sums its couplings to the others by the heat flux, and we gave that sum's delta function a Gaussian's standard deviation of 0.49 meV, which is four spacings of the lower half of the modes. The modes have Bose–Einstein statistics, and the structure is frozen at every temperature. Anharmonicity, the long free paths of sound waves, any electrons' heat and a film's interfaces are left out.", "known_error": "It usually reads low, and it failed its check on changes. For about 35 chalcogenide glasses and films at room temperature, it gave a median of about 0.75 of the measured value, and 0.6 to 1.15 for eight in ten. Most bulk selenides read about 0.7, as did Ge₂Sb₂Te₅, the best-measured film, while one laboratory's films and two Te-rich glasses mostly read high. It followed the changes among bulk Ge–Ga–Se glasses, but among like tellurides it did worse than assuming none. Other temperatures are unchecked, and many such glasses soften or crystallise below 600 K.", "at_300_k_w_per_m_k": 0.179, "along_x_y_and_z_at_300_k_w_per_m_k": [0.178, 0.18, 0.179], "by_temperature_w_per_m_k": {"100 K": 0.16, "150 K": 0.17, "200 K": 0.175, "250 K": 0.177, "300 K": 0.179, "400 K": 0.18, "500 K": 0.181, "600 K": 0.181}}, "run_times": ["r²SCAN+rVV10 relaxation, perturbation theory and Allen–Feldman sums in our DFT code (97 atoms): 562 s on 16 vCPUs (AMD EPYC)."]}